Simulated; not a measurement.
{"formula": "YRh4GaSn2", "space_group": "R-3m", "property": "plasma frequency and Fermi velocity", "method": {"name": "r²SCAN", "program": "The DFT code and BoltzTraP2 26.3.1", "known_error": "In our tests on 28 metals, its plasma frequencies missed the measured ones by 13% in the median and were mostly too high, most of all in the magnets Fe and FeSn, at 1.7 and 2.6 times the measured."}, "notes": ["BoltzTraP2 interpolated the bands from 169 irreducible k-points. The sums over the Fermi surface are at 300 K, without spin–orbit coupling. The plasma frequency is Drude's, unscreened. All electrons are taken to have one mean free path λ, which isn't calculated. Correlations that make electrons heavier are left out."], "structure": {"cell": {"a": 4.496, "c": 23.403}, "sites": [["Y", "3a", 0, 0, 0], ["Rh", "6c", 0, 0, 0.1319], ["Rh", "6c", 0, 0, 0.3968], ["Ga", "3b", 0, 0, 0.5], ["Sn", "6c", 0, 0, 0.2496]], "relaxed_in": "r²SCAN", "starting_structure": "a calculated one from the Alexandria database"}, "values": {"plasma_frequency_eV": 4.14, "rms_fermi_velocity_1e5_m_per_s": 4.76, "resistivity_times_mean_free_path_1e-16_ohm_m2": 16.2, "lowest_plasma_frequency_eV": 2.69, "highest_plasma_frequency_eV": 4.71, "resistivity_times_mean_free_path_along_best_axis_1e-16_ohm_m2": 12.7, "resistivity_times_mean_free_path_along_worst_axis_1e-16_ohm_m2": 36.8}, "ground_state": {"method": "r²SCAN", "program": "dft", "energy_above_hull_meV_per_atom": 67, "magnetic_order": "none"}, "notes_on_the_results": {"notes": ["The plasma frequency is 4.71 eV in the ab plane and 2.69 along c, with a root mean square of 4.14. On their own k-mesh, these sums have 0.50 states per eV and atom at the Fermi level.", "The resistivity times λ is 12.7 × 10⁻¹⁶ Ω m² in the ab plane and 36.8 along c, with a harmonic mean of 16.2."]}, "run_times": {"this_property": ["r²SCAN single point with band energies (8 atoms, 392 k-points, bands at 66 k-points): 17 s on 4 vCPUs (AMD EPYC).", "r²SCAN single point with band energies, 2 runs (8 atoms, 392 k-points): 6 s (bands at 169 k-points) and 12 s (bands at 320 k-points) on 16 vCPUs (AMD EPYC).", "BoltzTraP2, band interpolation and Boltzmann transport, 2 runs (8 atoms, 4 bands): 6 s (66 irreducible k-points) and 7 s (169 irreducible k-points) on 4 vCPUs (Intel Xeon).", "Together these used 6.8 vCPU-minutes."]}}